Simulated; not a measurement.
{"formula": "Ag14Mg2Te9", "space_group": "P-1", "property": "Bader charges", "method": {"name": "r²SCAN+rVV10, with Bader's analysis of the density", "program": "our DFT code", "known_error": "In our tests on over 100 crystals, our DFT code's and VASP's mean charges of an element differed by 0.01 e in the median, and by about 0.3 e at most, in perchlorates, where our DFT code's match a calculation with all the electrons."}, "notes": ["Sites are numbered by element in the order of the structure's list, and are given only where an element's atoms differ by 0.05 e or more.", "A Bader charge is not an oxidation state: in a salt it's usually smaller, and in an alloy it also counts how the atoms share the space.", "Our own script averages the atoms' charges, and gives any maximum of the density on a bond between two like atoms of a non-metal or metalloid to those atoms.", "The values leave out spin–orbit coupling.", "The remaining notes are on the crystal's structure and ground state.", "The ground state's band edges weren't searched for again with spin–orbit coupling, so its gap with that may be too wide. The ground state's two gaps alone don't show whether spin–orbit coupling has inverted the bands.", "r²SCAN+rVV10 puts Cu's and Ag's filled d levels too high, so such a compound's gap is typically 0.6 to 1.1 eV too narrow, and can close.", "With spin–orbit coupling a gap in r²SCAN+rVV10 is usually too narrow, unless the bands are inverted, so it needn't be nearer the real one than the gap without."], "structure": {"cell": {"a": 7.959, "b": 8.086, "c": 11.23, "alpha": 89.65, "beta": 89.21, "gamma": 61.43}, "sites": [["Ag", "2i", 0.0169, 0.2766, 0.3841], ["Ag", "2i", 0.0505, 0.6649, 0.1112], ["Ag", "2i", 0.0839, 0.9419, 0.2576], ["Ag", "2i", 0.2272, 0.0153, 0.5729], ["Ag", "2i", 0.3468, 0.988, 0.0849], ["Ag", "2i", 0.3544, 0.6693, 0.9508], ["Ag", "2i", 0.3961, 0.6698, 0.4312], ["Mg", "2i", 0.2867, 0.3515, 0.7401], ["Te", "1a", 0, 0, 0], ["Te", "2i", 0.054, 0.6236, 0.3571], ["Te", "2i", 0.2999, 0.3351, 0.9889], ["Te", "2i", 0.3353, 0.6706, 0.6913], ["Te", "2i", 0.3991, 0.9958, 0.3348]], "relaxed_in": "r²SCAN+rVV10", "starting_structure": "a calculated one from the Alexandria database"}, "values": {"mean_charges_e": {"Ag": 0.15, "Mg": 1.62, "Te": -0.59}, "charges_of_unlike_sites_e": {"Ag1": 0.12, "Ag2": 0.13, "Ag3": 0.18, "Ag4": 0.16, "Ag5": 0.16, "Ag6": 0.17, "Ag7": 0.11, "Te1": -0.38, "Te2": -0.62, "Te3": -0.65, "Te4": -0.59, "Te5": -0.59}, "mean_basin_volumes_Å3": {"Ag": 21.7, "Mg": 7.1, "Te": 35.2}}, "ground_state": {"method": "r²SCAN+rVV10", "program": "our DFT code", "energy_above_hull_meV_per_atom": 56, "magnetic_order": "none"}, "run_times": {"this_property": ["Our DFT code, r²SCAN+rVV10 single point with Bader charges (25 atoms, 75 k-points): 70 s on 16 vCPUs (Intel Xeon)."]}}